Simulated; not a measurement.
{"film": "Mo2N", "face": "β-Mo₂N(001)", "precursor": "MoO2Br2", "co_reactants": ["(CH3)3CNH2"], "about": "A calculated cycle of thermal atomic layer deposition (ALD), in growth on one face of the film itself, so it says nothing of nucleation on another material. Its values are calculated, and use a measurement only where they say so. The precursor and the process may never have been tried, and volatility wasn't calculated. * marks an adsorbed species, (g) a gas and (s) a solid. Formulas show which atoms are joined, and no multiple bonds.", "caveat": "In rev-vdW-DF2's tests of this slab with Cl, CO and an adatom, a finer k-mesh than the energies' moved an energy of adsorption by up to 0.03 eV (1.3%), a wider cell (where the site was the same) by 0.01 eV (0.4%), and more held layers by 0.01 eV (0.6%), where the percentages are of those energies' mean size. In rev-vdW-DF2 3.5% of the bulk crystal's phonon modes are imaginary, down to 125i cm⁻¹, so it may distort, though this slab didn't. By that functional's static energies this ending would take up more N wherever the film is stable, so a lone fragment here binds to a face that would probably be partly covered. Vibrations are taken on a rigid slab, so by the reduced mass the stretch of a bond to one of its N, other than H's, can be a quarter or more too low. The film is taken to be this form of the crystal, though it may grow in another, or be amorphous.", "series": ["Thermal ALD on β-Mo₂N(001) with (CH3)3CNH2, in which the metal's precursor changes", "Thermal ALD on β-Mo₂N(001) from MoO2Br2, in which the co-reactant changes", "Thermal ALD from MoO2Br2 and (CH3)3CNH2, in which the film or its face changes"], "conditions": "MoO2Br2 at 10 Pa for 2 s, then (CH3)3CNH2 at 100 Pa for 10 s, each followed by 5 s in vacuum.", "method": {"slab": "The slab was cut from the crystal at rev-vdW-DF2's lattice (a = 4.244, c = 7.987 Å), and is 10.3 Å thick, with its lowest 67% of atoms held and Mo and N outermost. In rev-vdW-DF2 it had the lowest surface energy of 12 endings with the film's own formula, of 8 low-index faces that aren't polar, each in its smallest cell.", "dft": "Plane-wave PAW DFT in our DFT code. Each adsorbed fragment and each step was calculated alone on a slab about 11 to 14 Å wide. Learned potentials proposed poses and paths, and rev-vdW-DF2 gave the structures and the adsorbates' harmonic vibrations. r²SCAN+rVV10, optB88-vdW and RPBE are single points on those. optB88-vdW is close kin to rev-vdW-DF2, so their agreement shows little. RPBE has no dispersion, and can leave a molecule unbound on those structures, which acts as a false barrier to its landing, so its kinetics means little for bulky precursors.", "network": "The steps were listed by rule: the loss of each ligand, the scissions of small fragments, chosen transfers of H and of ligands, and the ways to volatile products. A step outside that list may be faster. A metal complex or silane that any of our cycles doses is taken only in the pose in which it lands, even where a step makes it on the face. Some have a form that is lower by 0.2 to about 2 eV, so such a step can be far too slow. A larger ligand breaks down only by the one or two routes that a rough search with the learned potential PET-MAD found easiest, and takes H in one order. That choice matters: for one Ru precursor, adding other cycles' carbon fragments cut the growth 7 to 600 times, and the precursor's own deposition thousands of times. On a nitride the metal can also take one NH3, or a fragment of it, which may have fewer H as ligands leave. It keeps that while its other ligands leave in one assumed order. The metal and its N then join a nitride as at a kink, bare or with one adsorbed O, or in the further run with one halogen, and nitrides can grow in every run. No N bridges two adsorbed metal atoms, and the slab's own N can be bonded to, but leaves only by way of the solid. An amine or a hydrazine gives the metal N only by breaking on the face. For crowding, species with only N, H and the metal count as a co-reactant's, whichever reactant brought their N.", "rates": "Harmonic transition-state theory, on the adsorbates' own modes less a saddle's lowest, with those under 50 cm⁻¹ raised to that, and ideal gases with their full entropy. There's no tunnelling, and equivalent paths count once. Diffusion and a molecule's landing in its adsorbed state are assumed to have no barrier. An atom joins or leaves a solid, with no barrier, as a bare adatom. On a flat face a lone one usually lies well above the solid, so the last ligand may leave more easily at a real step or island. A metal atom can also do so with one of the face's O, as at a kink, and in a further run with one halogen. Either can give etching, which may or may not be real. Where DFT's layers of a compound film's own elements, or of Al or Zn, gather into islands, atoms also pass straight between those and the solids, which can speed etching as well as growth, though a step's values are a lone adatom's. Other atoms first have to leave theirs.", "simulation": "Our own mean-field rate equations, with 15 sites a nm² and nothing fitted to measurements, ran from the clean face for up to 100 cycles. Residues can go on building up for thousands, so even a growth that isn't marked as still changing may later fall, or stop. By-products never return, one with a metal, Si or B but no C or H leaves no faster than its vapour pressure in that functional allows (where it isn't also a reactant, and the calculated solids and 100 Pa of O2 can make it up; RPBE's is often many powers of ten above the others', and can give false etching), and the face keeps its structure. In a cycle, residues stay on top and block the face, and a solid that their chemical potentials favour is only noted. The precursor was also run by itself, on the steps that all its cycles on this face share, and once more with its metal's carbides, nitrides, oxides and phosphides free to grow and one atomic layer of the film within reach. Any carbon of its own can also become graphite, with no barrier, in a third such run, and in no other. In those three its own O, and its N except on a nitride, are crowded as its other fragments are. No other solid has a surface of its own, so the model can miss the growth of an oxide that ends a real window. The cycles ended sooner only where they repeated exactly, or were very slow to integrate. Any others are marked as still changing if their deposit varied by over 5% plus 0.005 atoms a nm² in the last 30, unless they swing. A swing's mean can depend on the time steps. The metal and each calculated compound of the film's two elements can grow, with no barrier to nucleation or to mixing, though a bare metal atom reaches a compound only through its pure solid, and one atomic layer of the earlier film can react in each cycle, or in the whole of a reactant's run by itself. Many windows rest on that depth. Bare foreign adatoms that are under 1e-20 a site name no solid, unless the face also holds islands of them, or bare carbon chains.", "crowding": "A fragment's binding weakens as in DFT's layers of it, or of one with the same two or more atoms other than H, and steeply beyond the densest, which a small cell can make too sharp for a large ligand. Any other, and NH3, is raised by the layer's spreading pressure times its van der Waals footprint, and if it's volatile by at most its binding. Any attraction in DFT's layers is left out, unless single atoms gather into islands. A gas with a calculated vapour pressure counts as volatile above 1e-4 Pa, a sharp switch that can itself start or stop the growth. Only this cycle's own layers lend their curves, so another cycle on this face may crowd the same fragment differently. A molecule that may lie on top of the layer takes almost no room, so one that evaporates slowly can pile up past a layer. A metal complex's saddle is raised as its reactants are, and any other by the mean of its two sides. There are no hydrogen bonds between unlike species, so NH3 and H2O are hindered too much. In 5678 of our rev-vdW-DF2 calculations of a fragment or a saddle in a layer of another, made after this rule was chosen, the mean rise was 0.52 eV, and 0.80 eV by this rule, whose mean error was 0.50 eV (77% of the rises' mean size). 40% of those layers were of O, CO, Cl or F, and 75% on pure metals. A full layer can jam, since a step's products need their whole size in it, which can give a false lack of growth. Growth can be very sensitive to those sizes: making one residue 7% smaller cut one cycle's a hundredfold, and giving fragments that differ only in H their own sizes, in place of one, moved some onsets by over 200 K, in several functionals alike. The model also assumes that H crowds only H, that bare metal atoms crowd only each other, that a co-reactant's own O, N, halogen, Si, B, Al or Zn species crowd only each other (but for O beside a halide or oxide precursor), and that all the rest crowd each other. In DFT's layers those groups do crowd each other. The assumption stands in for a real layer's defects and for reactions on top of it, so the groups' amounts can add up to more than a real face holds. One further run has a single group. Where a layer was calculated in two cells, and its lone fragment binds more strongly in the wider one than in the narrower, that gain is left out, as is any smaller repulsion."}, "checks_against_measurements": ["This model missed our pass mark against published processes (70% of each outcome right, and temperatures within 50 K, better than guessing their median and 75% in order). So did an earlier version, whose cases guided its changes. It ran at its own doses, on flat faces, and is fitted to no case, but wasn't built blind to any. Growth counted, self-limited or not, at any temperature that the paper tried, unless one foreign solid stayed favoured. The figures are rev-vdW-DF2's. Its new cases are too few for a pass. Of 6 processes that grew the metal, it grew it in 3, but all of those are just old cases with one more dose. In 6 that grew an oxide or a nitride, it grew no metal, but nothing else either. For 7 precursors, its temperatures of decomposition were a mean 219 K from the published ones (42% of the absolute temperature; +162 K with its sign), or 120 K (23%; +40 K) if their carbon can become graphite, against 85 K for guessing their median. Many of the published ones are only upper bounds, and one is disputed. On the old cases, which are no test of the changes, it grew the metal in 19 of the 24 that did (RPBE in 4, and rev-vdW-DF2 in 2 if every adsorbate crowds every other), and wrongly in 3 of the 11 that didn't. It was off by 78 K (16%; +58 K) in 18 lowest reported temperatures of growth, against 47 K for guessing, and by 267 K (50%; +255 K) in 8 of decomposition, or 126 K (24%; +37 K) with graphite, against 86 K. Temperatures outside 50 to 650 °C count as those ends, and without graphite 9 of the 15 precursors didn't decompose below 650 °C. Most of the processes that grew the metal burn the ligands of Ru, Rh or Ir, and none confirms the model's growth from a chloride, or of a silicide or an aluminide.", "The model also missed our pass mark on published processes for Co, Cu, Ni, Pt, W and four nitrides, with no silicide or aluminide among them. They were listed beforehand, but the model was then changed after runs on closely related cycles, and a few weren't calculated. In rev-vdW-DF2 it grew the metal in 13 of 15 that did (7 if every adsorbate crowds every other, and 4 in RPBE), though two of those were only a Cu precursor's own decomposition. The count stayed at 13 until more of nitrogen's steps were added, which made it 14, but that came after these results had been seen, so the gain is no test. It grew the metal in just 2 of 12 more that had been set aside as poorer tests. It grew a conducting nitride in 2 of 10 that did, and only from 450 °C. Of 28 that gave an oxide, another nitride or nothing, it wrongly grew the conductor in 11 (4 with that crowding), and nothing in 14. With O₂ or O₃ as the only co-reactant, all 12 processes of Co, Cu, Ni and W really gave oxides, but it gave the metal in 7. It was off by a mean 122 K (23% of the absolute temperature; +89 K with its sign) in 11 lowest reported temperatures of growth, most of all on the nitrides, against 79 K for guessing their median. In 11 temperatures of decomposition, many only bounds and none on Cu or Ni, it was off by 264 K (51%; +264 K), or 135 K (26%; +84 K) with graphite, against 66 K. Those figures count as 650 °C the 2 that didn't grow below that, and the 7 that didn't decompose (1 with graphite).", "Against the tabulated enthalpies of 26 whole reactions of 12 precursors (halides, carbonyls and RuO₄), for each molecule of precursor, the mean absolute error was 1.57 eV (47% of the mean size) in rev-vdW-DF2, 1.59 (47%) in r²SCAN+rVV10, 1.94 (57%) in optB88-vdW and 1.76 (52%) in RPBE. Every one was too far uphill in every method, so the methods' spread doesn't show this error. VASP repeated three of them in all but RPBE, and was a further 0.05 to 0.36 eV uphill (2% to 13% of the error). In rev-vdW-DF2, 93 differences between them of over 0.3 eV (5.1 on average) were 15% off, and 95% had the right sign. So rev-vdW-DF2 missed our pass mark (0.5 eV and 15%). For 3 that burn two precursors' ligands, the mean absolute error was 5.53 eV (8.9% of the mean size) in rev-vdW-DF2, 4.46 (7.1%) in r²SCAN+rVV10, 5.67 (9.1%) in optB88-vdW and 4.88 (7.8%) in RPBE. So rev-vdW-DF2 missed our pass mark (the same).", "Against 15 barriers of small molecules on Ru, Rh, Ir and NiAl, derived from measurements (three are those of functionals that match molecular beams, one of them RPBE), the mean absolute error was 0.41 eV (46% of the mean size) in rev-vdW-DF2, 0.50 (55%) in r²SCAN+rVV10, 0.35 (39%) in optB88-vdW and 0.16 (18%) in RPBE. On average rev-vdW-DF2 put the 7 from the gas 0.56 eV (77%) too low, the 5 splittings on the surface 0.29 eV (31%) too low and the 3 recombinations 0.28 eV (22%) too high. In rev-vdW-DF2, 29 differences between them of over 0.2 eV (0.87 on average) were 58% off, and 86% had the right sign. So rev-vdW-DF2 missed our pass mark (0.2 eV and 25%, with differences under 50% off and 85% right in sign). RPBE met it. Trends between faces are barely tested. No measured case had a halogen, a precursor or a large ligand, or was on Mo or a silicide.", "Against 9 binding energies of H, O and small molecules on Ru, Rh and Ir, derived from measurements, the mean absolute error was 0.33 eV (29% of the mean size) in rev-vdW-DF2, 0.49 (43%) in r²SCAN+rVV10, 0.33 (29%) in optB88-vdW and 0.29 (25%) in RPBE. In rev-vdW-DF2, all of them were too strong. RPBE's error is mostly that of NH₃ and two alkanes, which it binds too weakly or not at all. In rev-vdW-DF2, 7 differences between them of over 0.2 eV (0.61 on average) were 25% off, and 100% had the right sign. So rev-vdW-DF2 missed our pass mark (0.2 eV and 25%, with differences under 50% off and 85% right in sign). Trends between faces are barely tested. No measured case had a halogen, a precursor or a large ligand, or was on Mo or a compound."], "this_network": {"fragments": 142, "steps": {"with a saddle": 255, "with no saddle on their lowest proposed path": 5, "with an estimated top": 15, "dropped, since a fragment of theirs falls apart by itself": 5, "left out for want of a value": 5}, "layers": 18, "left_out": ["MoO2(HBr)(NH)Br* → MoO2(NH)Br* + HBr*", "MoO2(HBr)NBr* → MoO2NBr* + HBr*", "MoO2(NH3)Br2* → MoO2(HBr)(NH2)Br*", "MoO2(NH)Br2* → MoO2(HBr)NBr*", "MoO2NBr* + H* → MoO2N* + HBr*"]}, "how_steps_are_given": "Each functional's list is the reaction energy and the barrier (electronic, in eV), and log10 of the rate constant per second at 200, 300 and 400 °C. All are for the bare face, and count from reactants that lie apart, so crowding changes them. A rate is the constant times each reactant's coverage, and a landing's is for one site at its dose's pressure. The bonds and the prefactor are rev-vdW-DF2's, and the prefactor goes with the electronic barrier at 300 °C. The lists of fastest steps rank only scissions, chosen transfers and desorption, and not additions or most other reverse steps, which may be faster.", "cycle": {"simulation": "rev-vdW-DF2's at 525 °C", "outcome": "self-limited growth, off the film's composition, with solid MoC favoured", "its last cycle's balance for each Mo atom, to two figures, without traces but with side reactions, which an endless supply of gas can make huge": "0.064 Mo2N(s) + 4.8 MoO2Br2(g) + 1.2 (CH3)3CNH2(g) → 1.1 MoN(s) + 2.9 MoOBr3(g) + 0.95 MoO2Br(g) + 0.063 CO2(g) + 4.8 CO(g) + 6.7 H2(g) + 0.072 N2(g)", "doubt": "For its gases to leave at 525 °C, the model's crowding has to weaken their binding: MoOBr3's by at least 2.3 eV and MoO2Br's by at least 2.2 eV. On a real face they may stay, or react in another way.", "route": "One closed route along that cycle's net flows, for one unit of MoN. Others run beside it, so its net reaction needn't be the balance.", "net": {"reaction": "3 MoO2Br2(g) + (CH3)3CNH2(g) → MoN(s) + 2 MoOBr3(g) + 4 CO(g) + 11/2 H2(g)", "electronic energy, and free energy at 200, 300 and 400 °C with each gas at 1 bar, in eV": {"rev-vdW-DF2": [8.63, 2.33, 1.29, 0.24], "r²SCAN+rVV10": [9.03, 2.73, 1.69, 0.64], "optB88-vdW": [8.41, 2.11, 1.07, 0.02], "RPBE": [8.71, 2.4, 1.36, 0.32]}, "agreement": "The functionals agree on the sign at 300 °C, where they differ by up to 0.62 eV, or 46% of its mean size."}, "doses": [{"dose": "MoO2Br2", "sum": "1/2 Mo2N(s) + 3 MoO2Br2(g) + 1/2 N* → MoN(s) + 2 MoOBr3(g) + MoO2* + 2 O*", "steps": [{"step": "MoO2Br2(g) → MoO2Br2*", "times": "3", "rev-vdW-DF2": [-5.51, 0.0, 3.7, 3.6, 3.6], "r²SCAN+rVV10": [-6.13, 0.0, 3.7, 3.6, 3.6], "optB88-vdW": [-5.53, 0.0, 3.7, 3.6, 3.6], "RPBE": [-3.61, 0.0, 3.7, 3.6, 3.6]}, {"step": "MoO2Br2* → MoOBr2* + O*", "times": "2", "note": "In DFT further bonds parted beyond its top.", "rev-vdW-DF2": [1.3, 1.61, -3.5, -0.5, 1.6], "r²SCAN+rVV10": [1.44, 1.64, -3.8, -0.8, 1.4], "optB88-vdW": [1.3, 1.59, -3.3, -0.3, 1.7], "RPBE": [1.35, 1.6, -3.4, -0.4, 1.7], "bonds_at_the_saddle": "Mo–O 3.30 Å", "log10_prefactor": 13.6}, {"step": "MoO2Br2* → MoO2Br* + Br*, with no saddle by assumption", "note": "Many starts of MoO2Br2* fell apart as they relaxed on the learned potential PET-MAD, so the simulation lets it split and rejoin with no saddle, beside any path that has one. DFT didn't test that.", "reaction_energy_eV": {"rev-vdW-DF2": 0.09, "r²SCAN+rVV10": 0.17, "optB88-vdW": 0.11, "RPBE": 0.13}}, {"step": "MoO2Br* → MoO2* + Br*", "rev-vdW-DF2": [-0.59, 6.5, 7.6, 8.4], "r²SCAN+rVV10": [-0.6, 0.64, 5.9, 7.1, 7.9], "optB88-vdW": [-0.55, 6.6, 7.6, 8.4], "RPBE": [-0.41, 0.66, 5.7, 6.9, 7.7], "bonds_at_the_saddle": "Mo–Br 3.43 Å", "log10_prefactor": 12.7}, {"step": "MoOBr2* + Br* → MoOBr3*", "times": "2", "rev-vdW-DF2": [-0.12, 0.1, 10.8, 11.0, 11.1], "r²SCAN+rVV10": [-0.16, 0.04, 11.4, 11.5, 11.6], "optB88-vdW": [-0.13, 0.08, 11.1, 11.2, 11.3], "RPBE": [-0.13, 0.09, 10.9, 11.0, 11.2], "bonds_at_the_saddle": "Mo–Br 3.38 Å", "log10_prefactor": 11.9}, {"step": "MoOBr3* → MoOBr3(g)", "times": "2", "rev-vdW-DF2": [5.67, 5.67, -39.9, -29.5, -22.3], "r²SCAN+rVV10": [6.1, 6.1, -44.5, -33.4, -25.6], "optB88-vdW": [5.65, 5.65, -39.7, -29.4, -22.1], "RPBE": [3.6, 3.6, -17.8, -11.3, -6.8], "log10_prefactor": 20.3}, {"step": "Mo2N(s) + N* → 2 MoN(s)", "times": "1/2", "reaction_energy_eV": {"rev-vdW-DF2": 0.16, "r²SCAN+rVV10": 0.08, "optB88-vdW": 0.11, "RPBE": 0.35}}]}, {"dose": "(CH3)3CNH2", "sum": "MoO2* + (CH3)3CNH2(g) + 2 O* → 1/2 Mo2N(s) + 4 CO(g) + 11/2 H2(g) + 1/2 N*", "steps": [{"step": "(CH3)3CNH2(g) → (CH3)3CNH2*", "rev-vdW-DF2": [-1.59, 0.0, 5.0, 4.9, 4.9], "r²SCAN+rVV10": [-1.75, 0.0, 5.0, 4.9, 4.9], "optB88-vdW": [-1.67, 0.0, 5.0, 4.9, 4.9], "RPBE": [-0.46, 0.0, 4.8, 4.2, 3.8]}, {"step": "(CH3)3CNH2* → CH3C(CH2)(CH3)NH2* + H*", "rev-vdW-DF2": [-0.2, 0.65, 6.7, 7.6, 8.3], "r²SCAN+rVV10": [-0.24, 0.68, 6.3, 7.3, 8.0], "optB88-vdW": [-0.12, 0.73, 5.8, 6.9, 7.7], "RPBE": [0.09, 0.89, 4.0, 5.5, 6.5], "bonds_at_the_saddle": "C–H 1.53 Å", "log10_prefactor": 13.3}, {"step": "CH3C(CH2)(CH3)NH2* → CH3C(CH2)2NH2* + H*", "rev-vdW-DF2": [-0.38, 0.62, 7.8, 8.6, 9.2], "r²SCAN+rVV10": [-0.34, 0.66, 7.3, 8.2, 8.9], "optB88-vdW": [-0.25, 0.77, 6.2, 7.3, 8.1], "RPBE": [0.04, 0.97, 4.1, 5.5, 6.6], "bonds_at_the_saddle": "C–H 1.50 Å", "log10_prefactor": 14.0}, {"step": "CH3C(CH2)2NH2* → CH3C(CH)(CH2)NH2* + H*", "rev-vdW-DF2": [0.02, 0.65, 7.0, 8.0, 8.8], "r²SCAN+rVV10": [0.06, 0.67, 6.8, 7.9, 8.6], "optB88-vdW": [0.09, 0.66, 6.8, 7.9, 8.7], "RPBE": [0.12, 0.69, 6.5, 7.7, 8.5], "bonds_at_the_saddle": "C–H 1.80 Å", "log10_prefactor": 13.7}, {"step": "CH3C(CH)(CH2)NH2* → CH3C(C)(CH2)NH2* + H*", "rev-vdW-DF2": [-0.25, 0.28, 11.1, 11.5, 11.7], "r²SCAN+rVV10": [-0.13, 0.34, 10.5, 11.0, 11.3], "optB88-vdW": [-0.12, 0.38, 10.1, 10.7, 11.0], "RPBE": [-0.17, 0.33, 10.6, 11.1, 11.4], "bonds_at_the_saddle": "C–H 1.43 Å", "log10_prefactor": 14.0}, {"step": "CH3C(C)(CH2)NH2* → CH3C(C)CH2* + NH2*", "rev-vdW-DF2": [-0.51, 1.02, 4.6, 6.4, 7.6], "r²SCAN+rVV10": [1.08, 4.0, 5.9, 7.2], "optB88-vdW": [-0.54, 0.95, 5.4, 7.0, 8.2], "RPBE": [-0.4, 0.98, 5.1, 6.8, 8.0], "bonds_at_the_saddle": "C–N 2.31 Å", "log10_prefactor": 15.4}, {"step": "CH3C(C)CH2* → CH2C(C)CH2* + H*", "rev-vdW-DF2": [-0.52, 0.37, 9.9, 10.4, 10.7], "r²SCAN+rVV10": [-0.53, 0.41, 9.5, 10.0, 10.4], "optB88-vdW": [-0.45, 0.43, 9.4, 9.9, 10.3], "RPBE": [-0.38, 0.47, 8.9, 9.5, 10.0], "bonds_at_the_saddle": "C–H 1.54 Å", "log10_prefactor": 13.7}, {"step": "CH2C(C)CH2* → CH2CC* + CH2*", "rev-vdW-DF2": [0.3, 1.59, -2.7, 0.2, 2.2], "r²SCAN+rVV10": [0.28, 1.64, -3.1, -0.2, 1.9], "optB88-vdW": [0.38, 1.58, -2.6, 0.3, 2.3], "RPBE": [0.46, 1.7, -3.8, -0.7, 1.4], "bonds_at_the_saddle": "C–C 2.20 Å", "log10_prefactor": 14.2}, {"step": "CH2CC* → CH2C* + C*", "rev-vdW-DF2": [-0.71, 1.71, -3.6, -0.5, 1.7], "r²SCAN+rVV10": [-0.67, 1.85, -5.1, -1.7, 0.7], "optB88-vdW": [-0.64, 1.69, -3.4, -0.3, 1.9], "RPBE": [-0.61, 1.57, -2.1, 0.8, 2.8], "bonds_at_the_saddle": "C–C 2.05 Å", "log10_prefactor": 14.6}, {"step": "CH2C* → CHC* + H*", "rev-vdW-DF2": [0.39, 0.77, 6.1, 7.4, 8.2], "r²SCAN+rVV10": [0.47, 0.79, 5.9, 7.2, 8.1], "optB88-vdW": [0.46, 0.8, 5.8, 7.1, 8.0], "RPBE": [0.9, 4.7, 6.2, 7.3], "bonds_at_the_saddle": "C–H 1.72 Å", "log10_prefactor": 14.1}, {"step": "CHC* → C2* + H*", "rev-vdW-DF2": [0.12, 1.06, 2.6, 4.4, 5.7], "r²SCAN+rVV10": [0.04, 1.01, 3.1, 4.8, 6.0], "optB88-vdW": [0.14, 1.07, 2.5, 4.3, 5.6], "RPBE": [0.23, 1.14, 1.7, 3.7, 5.1], "bonds_at_the_saddle": "C–H 1.62 Å", "log10_prefactor": 13.7}, {"step": "C2* → 2 C*", "rev-vdW-DF2": [-1.55, 1.86, -6.5, -3.1, -0.7], "r²SCAN+rVV10": [-1.43, 1.97, -7.6, -4.0, -1.5], "optB88-vdW": [-1.42, 1.95, -7.4, -3.9, -1.4], "RPBE": [-1.42, 1.85, -6.4, -3.0, -0.6], "bonds_at_the_saddle": "C–C 1.93 Å", "log10_prefactor": 13.3}, {"step": "CH2* → CH* + H*", "rev-vdW-DF2": [-0.59, 0.08, 12.5, 12.6, 12.6], "r²SCAN+rVV10": [-0.54, 0.08, 12.5, 12.6, 12.6], "optB88-vdW": [-0.54, 0.1, 12.3, 12.4, 12.5], "RPBE": [-0.53, 0.08, 12.5, 12.5, 12.6], "bonds_at_the_saddle": "C–H 1.48 Å", "log10_prefactor": 13.3}, {"step": "CH* → C* + H*", "rev-vdW-DF2": [-0.25, 0.51, 8.4, 9.2, 9.8], "r²SCAN+rVV10": [-0.2, 0.53, 8.3, 9.1, 9.7], "optB88-vdW": [-0.16, 0.57, 7.8, 8.7, 9.3], "RPBE": [-0.09, 0.61, 7.4, 8.4, 9.1], "bonds_at_the_saddle": "C–H 1.51 Å", "log10_prefactor": 13.8}, {"step": "C* + O* → CO*", "times": "4", "rev-vdW-DF2": [1.06, 2.11, -9.4, -5.5, -2.7], "r²SCAN+rVV10": [1.09, 2.18, -10.2, -6.1, -3.3], "optB88-vdW": [1.08, 2.13, -9.6, -5.6, -2.9], "RPBE": [0.82, 1.9, -7.2, -3.6, -1.2], "bonds_at_the_saddle": "C–O 1.83 Å", "log10_prefactor": 13.1}, {"step": "CO* → CO(g)", "times": "4", "rev-vdW-DF2": [2.04, 2.04, -4.9, -1.2, 1.3], "r²SCAN+rVV10": [2.15, 2.15, -6.2, -2.3, 0.4], "optB88-vdW": [1.93, 1.93, -3.8, -0.3, 2.1], "RPBE": [1.38, 1.38, 2.0, 4.5, 6.2], "log10_prefactor": 16.7}, {"step": "2 H* → H2*", "times": "11/2", "rev-vdW-DF2": [0.37, 0.56, 6.6, 7.8, 8.6], "r²SCAN+rVV10": [0.29, 0.45, 7.8, 8.8, 9.4], "optB88-vdW": [0.26, 0.44, 7.8, 8.8, 9.4], "RPBE": [0.26, 0.42, 8.0, 8.9, 9.6], "bonds_at_the_saddle": "H–H 1.35 Å", "log10_prefactor": 12.7}, {"step": "H2* → H2(g)", "times": "11/2", "rev-vdW-DF2": [9.6, 10.5, 11.2], "r²SCAN+rVV10": [0.69, 0.69, 8.4, 9.5, 10.3], "optB88-vdW": [0.55, 0.55, 9.9, 10.7, 11.3], "RPBE": [0.33, 0.33, 12.3, 12.7, 13.0], "log10_prefactor": 15.6}, {"step": "MoO2(NH2)Br* → MoO2(NH)Br* + H*", "rev-vdW-DF2": [0.42, 1.52, -1.1, 1.5, 3.2], "r²SCAN+rVV10": [0.44, 1.62, -2.1, 0.6, 2.5], "optB88-vdW": [0.46, 1.56, -1.4, 1.2, 3.0], "RPBE": [0.53, 1.58, -1.7, 1.0, 2.8], "bonds_at_the_saddle": "N–H 1.49 Å", "log10_prefactor": 14.9}, {"step": "MoO2(NH)Br* → MoO2Br* + NH*", "rev-vdW-DF2": [0.07, 1.14, 1.7, 3.8, 5.3], "r²SCAN+rVV10": [0.28, 1.26, 0.4, 2.8, 4.4], "optB88-vdW": [0.1, 1.12, 1.9, 4.0, 5.4], "RPBE": [0.11, 1.06, 2.6, 4.5, 5.9], "bonds_at_the_saddle": "Mo–N 3.19 Å", "log10_prefactor": 13.9}, {"step": "MoO2Br* + NH2* → MoO2(NH2)Br*", "rev-vdW-DF2": [-0.77, 0.14, 11.4, 11.6, 11.8], "r²SCAN+rVV10": [-0.86, 0.08, 12.0, 12.2, 12.2], "optB88-vdW": [-0.77, 0.13, 11.5, 11.7, 11.9], "RPBE": [-0.73, 0.17, 11.0, 11.3, 11.5], "bonds_at_the_saddle": "Mo–N 2.97 Å", "log10_prefactor": 12.8}, {"step": "NH* → H* + N*", "rev-vdW-DF2": [-0.07, 1.09, 2.9, 4.7, 6.0], "r²SCAN+rVV10": [-0.04, 1.09, 2.9, 4.7, 5.9], "optB88-vdW": [-0.01, 1.12, 2.5, 4.4, 5.7], "RPBE": [0.01, 1.11, 2.6, 4.5, 5.8], "bonds_at_the_saddle": "N–H 1.45 Å", "log10_prefactor": 14.3}, {"step": "MoO2* + N* → MoO2N*", "rev-vdW-DF2": [0.5, 1.37, -1.7, 0.9, 2.7], "r²SCAN+rVV10": [0.39, 1.3, -0.9, 1.5, 3.2], "optB88-vdW": [0.45, 1.27, -0.6, 1.8, 3.4], "RPBE": [0.4, 1.34, -1.3, 1.2, 2.9], "bonds_at_the_saddle": "Mo–N 2.71 Å", "log10_prefactor": 12.9}, {"step": "MoO2N* → MoON* + O*", "rev-vdW-DF2": [0.74, 1.13, 1.2, 3.3, 4.8], "r²SCAN+rVV10": [0.83, 1.19, 0.6, 2.8, 4.4], "optB88-vdW": [0.72, 1.09, 1.7, 3.7, 5.1], "RPBE": [0.91, 1.27, -0.2, 2.2, 3.8], "bonds_at_the_saddle": "Mo–O 2.48 Å", "log10_prefactor": 13.3}, {"step": "MoON* → MoN(s) + O*, as at a kink, with no saddle by assumption", "reaction_energy_eV": {"rev-vdW-DF2": -0.82, "r²SCAN+rVV10": -0.78, "optB88-vdW": -0.75, "RPBE": -0.5}}, {"step": "2 MoN(s) → Mo2N(s) + N*", "times": "1/2", "reaction_energy_eV": {"rev-vdW-DF2": -0.16, "r²SCAN+rVV10": -0.08, "optB88-vdW": -0.11, "RPBE": -0.35}}]}]}, "competing_reactions": {"fastest_steps_of_each_reactant_and_ligand": {"MoO2Br2*": [{"step": "MoO2Br2* → MoO2Br* + Br*, with no saddle by assumption", "values": "as above"}, {"step": "MoO2Br2* → MoO2Br* + Br*", "rev-vdW-DF2": [0.09, 0.18, 10.8, 11.1, 11.4], "r²SCAN+rVV10": [0.17, 0.18, 10.8, 11.1, 11.4], "optB88-vdW": [0.11, 0.17, 10.9, 11.2, 11.4], "RPBE": [0.13, 0.2, 10.6, 11.0, 11.2], "bonds_at_the_saddle": "Mo–Br 3.31 Å", "log10_prefactor": 12.7}, {"step": "MoO2Br2* → MoOBr2* + O*", "values": "as above"}, {"step": "MoO2Br2* → MoO2Br2(g)", "rev-vdW-DF2": [5.51, 5.51, -39.1, -29.0, -22.0], "r²SCAN+rVV10": [6.13, 6.13, -45.7, -34.4, -26.6], "optB88-vdW": [5.53, 5.53, -39.3, -29.2, -22.1], "RPBE": [3.61, 3.61, -18.9, -12.3, -7.8], "log10_prefactor": 19.5}], "(CH3)3CNH2*": [{"step": "(CH3)3CNH2* → CH3C(CH2)(CH3)NH2* + H*", "values": "as above"}, {"step": "(CH3)3CNH2* → (CH3)3CNH2(g)", "rev-vdW-DF2": [1.59, 1.59, 1.1, 3.9, 5.8], "r²SCAN+rVV10": [1.75, 1.75, -0.5, 2.5, 4.7], "optB88-vdW": [1.67, 1.67, 0.2, 3.2, 5.2], "RPBE": [0.46, 0.46, 13.0, 13.1, 13.1], "log10_prefactor": 17.9}, {"step": "(CH3)3CNH2* → CH3C(CH3)CH3* + NH2*", "rev-vdW-DF2": [-0.3, 1.31, 0.9, 3.0, 4.5], "r²SCAN+rVV10": [-0.43, 1.38, 0.1, 2.4, 4.0], "optB88-vdW": [-0.32, 1.3, 1.0, 3.1, 4.6], "RPBE": [0.04, 1.45, -0.7, 1.7, 3.4], "bonds_at_the_saddle": "C–N 2.39 Å", "log10_prefactor": 14.5}]}, "the_precursor_alone": {"about": "One dose and purge of the precursor on the clean face at 400 °C, in rev-vdW-DF2's simulation.", "gases_given_off_less_taken_up_per_nm2": {"MoO2Br2(g)": -2.9, "MoOBr3(g)": 0.011}, "left_on_each_nm2": {"N*": 5.0, "MoO2Br2*": 2.8}, "one_of_its_routes": "MoO2Br2(g) → MoO2Br2*", "steps": [{"step": "MoO2Br2(g) → MoO2Br2*", "values": "as above"}]}, "by_thermodynamics": {"about": "Each reactant's most favourable overall reaction by itself or with the film, whatever its rate, among the calculated solids and this network's gases, by rev-vdW-DF2's free energy at 300 °C.", "MoO2Br2": {"reaction": "Mo2N(s) + MoO2Br2(g) → MoBr2(s) + MoO2(s) + MoN(s)", "electronic energy, and free energy at 200, 300 and 400 °C with each gas at 1 bar, in eV": {"rev-vdW-DF2": [-2.52, -1.26, -1.01, -0.76], "r²SCAN+rVV10": [-3.03, -1.77, -1.52, -1.27], "optB88-vdW": [-2.8, -1.54, -1.29, -1.05], "RPBE": [-0.66, 0.6, 0.85, 1.1]}, "agreement": "The functionals disagree on the sign at 300 °C, where they differ by up to 2.37 eV, or 203% of its mean size."}, "(CH3)3CNH2": {"reaction": "9 Mo2N(s) + (CH3)3CNH2(g) → 4 Mo2C(s) + 10 MoN(s) + 11/2 H2(g)", "electronic energy, and free energy at 200, 300 and 400 °C with each gas at 1 bar, in eV": {"rev-vdW-DF2": [-1.06, -4.14, -4.53, -4.91], "r²SCAN+rVV10": [-0.79, -3.88, -4.26, -4.65], "optB88-vdW": [-1.09, -4.17, -4.56, -4.95], "RPBE": [0.55, -2.53, -2.92, -3.31]}, "agreement": "The functionals agree on the sign at 300 °C, where they differ by up to 1.64 eV, or 40% of its mean size."}}, "decomposition_in_the_gas": {"method": "Single points in Gaussian bases in our DFT code, on PBE0-D3(BJ) structures, for the single steps that a search with the learned potential OrbMol-v2 found likeliest. Saddles have transition-state theory's rates, and bonds that break without one a ceiling, from rejoining at every collision. The rates are for 10 Pa of the vapour in 100 Pa of N2, and are forward ones alone, so less is lost where the products rejoin. Surfaces, chains and routes of several steps aren't counted, and can be far faster. Against 5 measured rates of silanes' and aluminium alkyls' eliminations at high pressure, the rates were off by a mean factor of 18.1 in ωB97M-V, 19.8 in PBE0-D3(BJ) and 86.0 in r²SCAN-D4. As free-energy barriers, in ωB97M-V, 8 differences between them of over 0.2 eV (0.68 on average) were 29% off, and 100% had the right sign. So ωB97M-V missed our pass mark (tenfold, with differences under 50% off and 85% right in sign). No transition metal's rate was checked, nor the slowing at low pressure. These rates aren't in the simulation.", "MoO2Br2": {"fastest_at_400_°C": "MoO2Br2 → MoO2Br + Br", "log10 of a ceiling on the calculated channels' forward rate per second at 200, 300 and 400 °C": {"ωB97M-V": [-20.3, -14.4, -10.3], "PBE0-D3(BJ)": [-22.4, -16.1, -11.7], "r²SCAN-D4": [-24.1, -17.5, -12.9], "ωB97M(2)": [-22.9, -16.5, -12.0], "CCSD(T)": [-22.0, -15.8, -11.5]}}, "(CH3)3CNH2": {"fastest_at_400_°C": "(CH3)3CNH2 → CH3C(CH3)NH2 + CH3", "log10 of a ceiling on the calculated channels' forward rate per second at 200, 300 and 400 °C": {"ωB97M-V": [-17.9, -11.6, -7.0], "PBE0-D3(BJ)": [-16.1, -9.9, -5.6], "r²SCAN-D4": [-13.8, -7.9, -3.9], "ωB97M(2)": [-18.6, -12.3, -7.6], "CCSD(T)": [-18.3, -11.8, -7.1]}}}}, "simulated_growth": {"about": "Simulated every 25 °C. Growth is the metal's atoms a nm² in the last cycle, and counts from 0.15. It's unlimited, as in chemical vapour deposition, if it's over 30 or if a dose of the precursor by itself still deposits over a quarter as much after 200 to 1,900 s of it, on the shared steps, which lack any traps or routes that this cycle's add. That deposit may then still be changing, by tenfold or more. What one reactant deposits otherwise is named at about that share, and etching is a net loss of the metal. Such rates assume an endless supply of gas. Self-limited growth needn't be saturated, since the cycle may clear the residues that stop a reactant by itself. A window is where growth is self-limited, the metal's share of the deposit is within 9 at.% of the film's, the precursor doesn't go on depositing with its residues, and no foreign solid is named. One is named only if it's favoured at the end of every dose (in unlimited growth, of the precursor's), among the elements and the incomplete set of compounds, nearly all binary, that were calculated. The face also has to hold over one atom a nm² of each of its foreign elements, even if only in whole ligands, so a solid may be favoured within a window too. Of several, the one that gains most for each of its atoms is named, though another may be more stable. Where the cycles swing, and no solid passes that test in all of them, one that passes it in over half of them is named. All four functionals put every checked deposition from a halide, a carbonyl or RuO4 too far uphill, by about half of its enthalpy's mean size, so a lack of growth, or etching, may be false even where they agree.", "doubt": "On a nitride the model has only some of the states through which a real cycle may run, and the metal has to lose its halogens and organic ligands before it joins the film. That can decide the outcome, so a lack of growth may be false. In rev-vdW-DF2 a deposit of another composition grows at 525 to 575 °C, which doesn't count as the film. At 525 °C the solids gain 1.1 N for each Mo. MoO2Br or MoOBr2 leaves as fast as its vapour pressure in the model allows at 475 °C in rev-vdW-DF2; 375 and 500 to 575 °C in r²SCAN+rVV10; 500 to 525 °C in optB88-vdW. That rate is an upper bound, and the pressure can be several powers of ten off, so any etching, onset or end of growth there is unsure.", "rev-vdW-DF2": {"outcomes": {"50 to 425 °C": "no growth of Mo2N, with solid MoO2 favoured", "450 to 500 °C": "no growth of Mo2N, with solid MoC favoured", "525 to 550 °C": "self-limited growth, off the film's composition, with solid MoC favoured", "575 °C": "self-limited growth, off the film's composition", "600 to 650 °C": "self-limited growth"}, "°C": [100, 150, 200, 250, 300, 350, 400], "Mo in a cycle": [0, 0, 0, 0, 0, 0, 0], "N in a cycle": [0, 0, 0, 0, 0, 0, 0], "Mo from the precursor alone": [0, 0, 0, 0, 0, 0, 0], "at_400_°C_where_the_cycles_give_no_growth": {"left_on_each_nm2": {"N*": 5.6, "MoO2Br2*": 2.8, "MoO2*": 0.089}, "most_limiting_step": "(CH3)3CNH2* → CH3C(CH2)(CH3)NH2* + H*, in the dose and purge of (CH3)3CNH2. Its barrier on the bare face is 0.65 eV. Made ten times faster both ways, it raises the growth a few cycles later from -0.00022 to 0.0015, the most of 23 tried that pile up no residue. Over the last 20 of 200 more cycles the mean growth is 0.00097 with that haste, and -0.00011 without."}}, "r²SCAN+rVV10": {"outcomes": {"50 to 550 °C": "no growth of Mo2N, with solid MoO2 favoured", "575 to 625 °C": "etching, with solid MoO2 favoured", "650 °C": "no growth of Mo2N"}, "°C": [100, 150, 200, 250, 300, 350, 400], "Mo in a cycle": [0, 0, 0, 0, 0, 0, 0], "N in a cycle": [0, 0, 0, 0, 0, 0, 0], "Mo from the precursor alone": [0, 0, 0, 0, 0, 0, 0], "at_400_°C_where_the_cycles_give_no_growth": {"left_on_each_nm2": {"N*": 5.6, "MoO2Br2*": 2.9}}}, "optB88-vdW": {"outcomes": {"50 to 450 °C": "no growth of Mo2N, with solid MoO2 favoured", "475 to 525 °C": "no growth of Mo2N, with solid MoC favoured", "550 °C": "self-limited growth, off the film's composition, with solid MoC favoured", "575 °C": "self-limited growth, off the film's composition", "600 °C": "self-limited growth, with solid MoC favoured", "625 to 650 °C": "self-limited growth"}, "°C": [100, 150, 200, 250, 300, 350, 400], "Mo in a cycle": [0, 0, 0, 0, 0, 0, 0], "N in a cycle": [0, 0, 0, 0, 0, 0, 0], "Mo from the precursor alone": [0, 0, 0, 0, 0, 0, 0], "where_the_layer_swings_from_cycle_to_cycle_so_that_the_last_ones'_mean_is_given": "575 °C", "at_400_°C_where_the_cycles_give_no_growth": {"left_on_each_nm2": {"N*": 5.6, "MoO2Br2*": 2.8}, "most_limiting_step": "(CH3)3CNH2* → CH3C(CH2)(CH3)NH2* + H*, in the dose and purge of (CH3)3CNH2. Its barrier on the bare face is 0.73 eV. Made ten times faster both ways, it raises the growth a few cycles later from -3.8e-05 to 0.00094, the most of 28 tried that pile up no residue. Over the last 20 of 200 more cycles the mean growth is 0.00066 with that haste, and 1.7e-05 without."}}, "RPBE": {"outcomes": {"50 to 425 °C": "no growth of Mo2N", "450 to 575 °C": "etching", "600 to 650 °C": "etching; a dose converts or removes nearly all of the main solid within reach, so the amounts may depend on that assumed depth"}, "°C": [100, 150, 200, 250, 300, 350, 400], "Mo in a cycle": [0, 0, 0, 0, 0, -0.011, -0.058], "N in a cycle": [0, 0, 0, 0, 0, 0, 0], "Mo from the precursor alone": [0, 0, 0, 0, 0, -0.0099, -0.049], "still_changing_in_the_last_cycle": "425 °C", "at_400_°C_where_the_cycles_give_no_growth": {"left_on_each_nm2": {"N*": 5.7, "MoO2*": 2.5, "Br*": 1.7, "MoO2N*": 0.2}}}, "rev-vdW-DF2, if every adsorbate crowds every other": {"50 to 400 °C": "no growth of Mo2N, with solid MoO2 favoured", "425 °C": "no growth of Mo2N, with solid MoO2 favoured; the precursor by itself deposits more if its residues can form MoO2", "450 to 625 °C": "no growth of Mo2N, with solid MoO2 favoured", "650 °C": "etching"}, "rev-vdW-DF2, if a metal atom can join or leave the film with one halogen, as at a kink": {"50 to 425 °C": "no growth of Mo2N, with solid MoO2 favoured", "450 to 500 °C": "no growth of Mo2N, with solid MoC favoured", "525 to 550 °C": "self-limited growth, off the film's composition, with solid MoC favoured", "575 °C": "self-limited growth, off the film's composition", "600 to 650 °C": "self-limited growth"}}, "one_simulated_cycle": {"about": "Cycle 100 of rev-vdW-DF2's simulation at 525 °C, on each nm². Only the largest amounts are given.", "doses": [{"dose": "MoO2Br2", "gases_given_off_less_taken_up": {"MoO2Br2(g)": -0.88, "MoOBr3(g)": 0.51, "MoO2Br(g)": 0.17, "CO(g)": 0.1, "H2(g)": 0.019}, "left_after_its_purge": {"N*": 5.6, "MoO2Br2*": 1.7, "C2*": 1.1, "Br*": 0.48, "MoO2*": 0.31, "O*": 0.067}, "change_in_solids": {"Mo2N(s)": -0.18, "MoN(s)": 0.17}}, {"dose": "(CH3)3CNH2", "gases_given_off_less_taken_up": {"H2(g)": 1.2, "CO(g)": 0.74, "(CH3)3CNH2(g)": -0.22, "MoO2Br2(g)": 0.019, "CO2(g)": 0.01, "N2(g)": 0.0087}, "left_after_its_purge": {"N*": 5.6, "MoO2Br2*": 1.4, "Br*": 1.2, "C2*": 1.1, "MoO2*": 0.29, "CH2CC*": 0.056}, "change_in_solids": {"Mo2N(s)": 0.17, "MoN(s)": 0.027}}]}, "simulated_window_up_to_400_°C": {"rev-vdW-DF2": "none", "r²SCAN+rVV10": "none", "optB88-vdW": "none", "RPBE": "none", "agreement": "No functional has one.", "rev-vdW-DF2, if every adsorbate crowds every other": "none", "rev-vdW-DF2, if the steps whose tops weren't found have no barrier": "none", "rev-vdW-DF2, if a metal atom can join or leave the film with one halogen, as at a kink": "none"}}